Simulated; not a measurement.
{"series": "Wet etching of In(OH)₂(H₂O)–AsH₂, with no further water molecules", "what_changes": "the etchant", "about": "These values are gathered from the members' own records, and the series may have further members that aren't given here. A pair of members is compared in the methods that have both. The methods disagree on it if two put it in opposite orders, each by more than any stated margin, and it's otherwise too close to tell if one is within that margin. Signs are counted likewise. A percentage is null where the mean size is within the margin. Agreement between methods doesn't show that they're right.", "quantities": [{"quantity": "the free-energy barrier at 25 °C, in kJ/mol, as the largest rise from the separate reactants, their complex or an intermediate", "methods_and_checks": ["Each cluster is a free molecule, whose name gives the bond that breaks after a dash, or as atoms 1 and 2 of its SMILES, and one step's rate isn't a film's etch rate. The functionals' values are def2-TZVPD single points by PySCF 2.15.1, in SMD water unless another continuum is named, on B3LYP-D4's structures, which a learned potential proposed, and with B3LYP-D4's vibrations. Any CCSD(T) is Psi4 1.11's DLPNO, with MP2's correction to the basis limit and ωB97M-V's solvation. The separate reactants are the cluster alone, and the etchant with its waters, each at 1 mol/L but for water, which is pure. Every method's barrier is along the path whose top is the lowest found by ωB97M-V, though it may start from a minimum beside that path, and every method's highest free energy is on that same path, which needn't be the lowest by the other methods. These calculations missed their check against measurements. ωB97M-V's barriers are 13 kJ/mol (17%) off on average for molecules in water, and order 49 of 53 clearly different pairs rightly, but its differences are about as far off as the measured ones are large. Against films' etch rates it's 27 kJ/mol (30%) off for Si, Ge and their compounds, and 44 (54%) too low for metals' oxides. It orders only 24 of 35 clear pairs of films rightly, and wrongly makes nitride faster than silica in dilute HF, and Ge slower than Si in H₂O₂.", "A metal starts with at most four neighbours here, fewer than it has in many solids, and so may react far more easily than its film. Its levels include its uptake of water, which is taken to be fast, so they aren't like for like with a nonmetal's. It can take up only the case's own few waters, which it shares with any second metal, so it may still have too few.", {"for": ["OH⁻", "H₃O⁺ (hydrolysis)"], "about": "The continuum alone hydrates a small ion too weakly, so with few waters the separate reactants lie too high, by tens of kJ/mol where there are none, and the levels above them are too low. The barrier can still be much higher, with so little water to carry a proton or hydrate the group that leaves."}, {"for": ["OH⁻", "H₃O⁺ (hydrolysis)"], "about": "Water's own path also runs in such a bath, so a barrier above water's doesn't mean that this etchant slows the step."}, {"for": ["H₂O₂, as an oxidant"], "about": "In our oxidations by peroxides, ωB97M-V is on average 14 kJ/mol (about 12% of the barrier) above CCSD(T) at 100 highest saddles whose O–O is over 1.7 Å, by up to 49, but on average level with it at 292 shorter ones. So a barrier with a long O–O is probably too high, and its choice between two mechanisms with unlike O–O lengths is unreliable."}, {"for": ["H₂O₂, as an oxidant"], "about": "The products' complex is the lowest oxidised form that was found, which may lie further steps beyond the last saddle."}], "members": [{"member": "water", "note": "Hydrolysis.", "ωB97M-V": 116.8, "PBE0-D3(BJ)": 101.9, "r²SCAN-D4": 98.5, "LC-ωPBE-D3(BJ)": 100.5, "CCSD(T)": 124.9, "ωB97M-V in C-PCM": 126.0}, {"member": "OH⁻", "note": "Hydrolysis.", "ωB97M-V": 104.8, "PBE0-D3(BJ)": 105.3, "r²SCAN-D4": 101.9, "LC-ωPBE-D3(BJ)": 103.4, "CCSD(T)": 106.9, "ωB97M-V in C-PCM": 104.7}, {"member": "H₃O⁺ (hydrolysis)", "note": "Hydrolysis.", "ωB97M-V": 124.6, "PBE0-D3(BJ)": 107.0, "r²SCAN-D4": 108.9, "LC-ωPBE-D3(BJ)": 104.5, "CCSD(T)": 130.1, "ωB97M-V in C-PCM": 144.5}, {"member": "HF", "note": "Binding first.", "ωB97M-V": 118.8, "PBE0-D3(BJ)": 102.9, "r²SCAN-D4": 107.6, "LC-ωPBE-D3(BJ)": 98.3, "CCSD(T)": 124.3, "ωB97M-V in C-PCM": 147.3}, {"member": "H₂O₂, as an oxidant", "note": "Oxidation in several steps. Its record lists a doubt.", "ωB97M-V": 127.8, "PBE0-D3(BJ)": 100.5, "r²SCAN-D4": 72.2, "LC-ωPBE-D3(BJ)": 145.7, "CCSD(T)": 102.4, "ωB97M-V in C-PCM": 134.4}], "agreement": {"margin": 4.0, "all methods": {"on_each_member's_sign": {"agree": 5, "disagree": 0}, "on_each_pair's_order": {"agree": 0, "disagree": 5, "too_close_to_tell": 5}}, "PBE0-D3(BJ) against ωB97M-V": {"on_each_member's_sign": {"agree": 5, "disagree": 0}, "on_each_pair's_order": {"agree": 2, "disagree": 1, "too_close_to_tell": 7}, "mean_difference": -15.0, "mean_absolute_difference_as_percent_of_the_mean_size": 12.9, "mean_absolute_difference_in_changes_between_members_as_percent_of_their_mean_size": 108.4}, "r²SCAN-D4 against ωB97M-V": {"on_each_member's_sign": {"agree": 5, "disagree": 0}, "on_each_pair's_order": {"agree": 3, "disagree": 3, "too_close_to_tell": 4}, "mean_difference": -20.7, "mean_absolute_difference_as_percent_of_the_mean_size": 17.5, "mean_absolute_difference_in_changes_between_members_as_percent_of_their_mean_size": 209.1}, "LC-ωPBE-D3(BJ) against ωB97M-V": {"on_each_member's_sign": {"agree": 5, "disagree": 0}, "on_each_pair's_order": {"agree": 4, "disagree": 1, "too_close_to_tell": 5}, "mean_difference": -8.08, "mean_absolute_difference_as_percent_of_the_mean_size": 12.9, "mean_absolute_difference_in_changes_between_members_as_percent_of_their_mean_size": 177.5}, "CCSD(T) against ωB97M-V": {"on_each_member's_sign": {"agree": 5, "disagree": 0}, "on_each_pair's_order": {"agree": 5, "disagree": 3, "too_close_to_tell": 2}, "mean_difference": -0.84, "mean_absolute_difference_as_percent_of_the_mean_size": 7.9, "mean_absolute_difference_in_changes_between_members_as_percent_of_their_mean_size": 130.9}, "ωB97M-V in C-PCM against ωB97M-V": {"on_each_member's_sign": {"agree": 5, "disagree": 0}, "on_each_pair's_order": {"agree": 6, "disagree": 1, "too_close_to_tell": 3}, "mean_difference": 12.8, "mean_absolute_difference_as_percent_of_the_mean_size": 10.8, "mean_absolute_difference_in_changes_between_members_as_percent_of_their_mean_size": 131.0}}}, {"quantity": "the path's highest free energy above the separate reactants at 25 °C, in kJ/mol", "methods_and_checks": ["Each cluster is a free molecule, whose name gives the bond that breaks after a dash, or as atoms 1 and 2 of its SMILES, and one step's rate isn't a film's etch rate. The functionals' values are def2-TZVPD single points by PySCF 2.15.1, in SMD water unless another continuum is named, on B3LYP-D4's structures, which a learned potential proposed, and with B3LYP-D4's vibrations. Any CCSD(T) is Psi4 1.11's DLPNO, with MP2's correction to the basis limit and ωB97M-V's solvation. The separate reactants are the cluster alone, and the etchant with its waters, each at 1 mol/L but for water, which is pure. Every method's barrier is along the path whose top is the lowest found by ωB97M-V, though it may start from a minimum beside that path, and every method's highest free energy is on that same path, which needn't be the lowest by the other methods. These calculations missed their check against measurements. ωB97M-V's barriers are 13 kJ/mol (17%) off on average for molecules in water, and order 49 of 53 clearly different pairs rightly, but its differences are about as far off as the measured ones are large. Against films' etch rates it's 27 kJ/mol (30%) off for Si, Ge and their compounds, and 44 (54%) too low for metals' oxides. It orders only 24 of 35 clear pairs of films rightly, and wrongly makes nitride faster than silica in dilute HF, and Ge slower than Si in H₂O₂.", "A metal starts with at most four neighbours here, fewer than it has in many solids, and so may react far more easily than its film. Its levels include its uptake of water, which is taken to be fast, so they aren't like for like with a nonmetal's. It can take up only the case's own few waters, which it shares with any second metal, so it may still have too few.", {"for": ["OH⁻", "H₃O⁺ (hydrolysis)"], "about": "The continuum alone hydrates a small ion too weakly, so with few waters the separate reactants lie too high, by tens of kJ/mol where there are none, and the levels above them are too low. The barrier can still be much higher, with so little water to carry a proton or hydrate the group that leaves."}, {"for": ["OH⁻", "H₃O⁺ (hydrolysis)"], "about": "Water's own path also runs in such a bath, so a barrier above water's doesn't mean that this etchant slows the step."}, {"for": ["H₂O₂, as an oxidant"], "about": "In our oxidations by peroxides, ωB97M-V is on average 14 kJ/mol (about 12% of the barrier) above CCSD(T) at 100 highest saddles whose O–O is over 1.7 Å, by up to 49, but on average level with it at 292 shorter ones. So a barrier with a long O–O is probably too high, and its choice between two mechanisms with unlike O–O lengths is unreliable."}, {"for": ["H₂O₂, as an oxidant"], "about": "The products' complex is the lowest oxidised form that was found, which may lie further steps beyond the last saddle."}], "members": [{"member": "water", "ωB97M-V": 116.8, "PBE0-D3(BJ)": 101.6, "r²SCAN-D4": 96.6, "LC-ωPBE-D3(BJ)": 100.5, "CCSD(T)": 124.9, "ωB97M-V in C-PCM": 124.5}, {"member": "OH⁻", "ωB97M-V": 31.1, "PBE0-D3(BJ)": 28.0, "r²SCAN-D4": 19.7, "LC-ωPBE-D3(BJ)": 29.8, "CCSD(T)": 30.4, "ωB97M-V in C-PCM": -11.7}, {"member": "H₃O⁺ (hydrolysis)", "ωB97M-V": 25.3, "PBE0-D3(BJ)": 8.2, "r²SCAN-D4": 9.3, "LC-ωPBE-D3(BJ)": 7.6, "CCSD(T)": 34.7, "ωB97M-V in C-PCM": 23.5}, {"member": "HF", "ωB97M-V": 67.5, "PBE0-D3(BJ)": 56.4, "r²SCAN-D4": 52.4, "LC-ωPBE-D3(BJ)": 48.0, "CCSD(T)": 79.9, "ωB97M-V in C-PCM": 89.5}, {"member": "H₂O₂, as an oxidant", "ωB97M-V": 127.8, "PBE0-D3(BJ)": 98.7, "r²SCAN-D4": 65.2, "LC-ωPBE-D3(BJ)": 145.7, "CCSD(T)": 102.4, "ωB97M-V in C-PCM": 134.2}], "agreement": {"margin": 4.0, "all methods": {"on_each_member's_sign": {"agree": 4, "disagree": 1}, "on_each_pair's_order": {"agree": 8, "disagree": 2}}, "PBE0-D3(BJ) against ωB97M-V": {"on_each_member's_sign": {"agree": 5, "disagree": 0}, "on_each_pair's_order": {"agree": 9, "disagree": 0, "too_close_to_tell": 1}, "mean_difference": -15.1, "mean_absolute_difference_as_percent_of_the_mean_size": 20.5, "mean_absolute_difference_in_changes_between_members_as_percent_of_their_mean_size": 20.0}, "r²SCAN-D4 against ωB97M-V": {"on_each_member's_sign": {"agree": 5, "disagree": 0}, "on_each_pair's_order": {"agree": 9, "disagree": 1}, "mean_difference": -25.1, "mean_absolute_difference_as_percent_of_the_mean_size": 34.0, "mean_absolute_difference_in_changes_between_members_as_percent_of_their_mean_size": 37.0}, "LC-ωPBE-D3(BJ) against ωB97M-V": {"on_each_member's_sign": {"agree": 5, "disagree": 0}, "on_each_pair's_order": {"agree": 10, "disagree": 0}, "mean_difference": -7.38, "mean_absolute_difference_as_percent_of_the_mean_size": 19.7, "mean_absolute_difference_in_changes_between_members_as_percent_of_their_mean_size": 31.4}, "CCSD(T) against ωB97M-V": {"on_each_member's_sign": {"agree": 5, "disagree": 0}, "on_each_pair's_order": {"agree": 8, "disagree": 2}, "mean_difference": 0.76, "mean_absolute_difference_as_percent_of_the_mean_size": 15.2, "mean_absolute_difference_in_changes_between_members_as_percent_of_their_mean_size": 29.5}, "ωB97M-V in C-PCM against ωB97M-V": {"on_each_member's_sign": {"agree": 4, "disagree": 1}, "on_each_pair's_order": {"agree": 9, "disagree": 1}, "mean_difference": -1.7, "mean_absolute_difference_as_percent_of_the_mean_size": 21.9, "mean_absolute_difference_in_changes_between_members_as_percent_of_their_mean_size": 47.9}}}, {"quantity": "the free energy of the whole reaction with the neutral reagent, between separate molecules with no explicit water at 25 °C, in kJ/mol", "methods_and_checks": ["Each cluster is a free molecule, whose name gives the bond that breaks after a dash, or as atoms 1 and 2 of its SMILES, and one step's rate isn't a film's etch rate. The functionals' values are def2-TZVPD single points by PySCF 2.15.1, in SMD water unless another continuum is named, on B3LYP-D4's structures, which a learned potential proposed, and with B3LYP-D4's vibrations. Any CCSD(T) is Psi4 1.11's DLPNO, with MP2's correction to the basis limit and ωB97M-V's solvation. The separate reactants are the cluster alone, and the etchant with its waters, each at 1 mol/L but for water, which is pure.", "Against eight measured equilibria, ωB97M-V's net reactions are 28 kJ/mol (109%) too favourable for the four in which HF replaces a borate's OH, and 6 (47%) off on average for the rest.", {"for": ["HF"], "about": "Against the NBS tables (Wagman et al., J. Phys. Chem. Ref. Data 11, Suppl. 2, 1982), ωB97M-V in SMD hydrates a lone HF 14 kJ/mol (43%) too weakly, and a water 4 kJ/mol (16%) too strongly, which by itself makes the side with HF too high."}], "members": [{"member": "water", "ωB97M-V": 39.3, "PBE0-D3(BJ)": 50.1, "r²SCAN-D4": 41.3, "LC-ωPBE-D3(BJ)": 35.0, "CCSD(T)": 39.5, "ωB97M-V in C-PCM": 41.1}, {"member": "HF", "ωB97M-V": -2.2, "PBE0-D3(BJ)": 9.6, "r²SCAN-D4": -1.9, "LC-ωPBE-D3(BJ)": -8.7, "CCSD(T)": 0.4, "ωB97M-V in C-PCM": 1.5}, {"member": "H₂O₂, as an oxidant", "note": "The form of [OH][In]([OH])(<-[OH2])[O][AsH2] that is used has OH(As)(In) and OH(In) in place of the named form's O(As)(In) and OH₂(In), since none was found that is clearly lower by ωB97M-V.", "ωB97M-V": -264.9, "PBE0-D3(BJ)": -246.2, "r²SCAN-D4": -252.5, "LC-ωPBE-D3(BJ)": -268.7, "CCSD(T)": -273.3, "ωB97M-V in C-PCM": -247.3}], "agreement": {"margin": 4.0, "all methods": {"on_each_member's_sign": {"agree": 2, "disagree": 1}, "on_each_pair's_order": {"agree": 3, "disagree": 0}}, "PBE0-D3(BJ) against ωB97M-V": {"on_each_member's_sign": {"agree": 2, "disagree": 0, "too_close_to_tell": 1}, "on_each_pair's_order": {"agree": 3, "disagree": 0}, "mean_difference": 13.8, "mean_absolute_difference_as_percent_of_the_mean_size": 13.5, "mean_absolute_difference_in_changes_between_members_as_percent_of_their_mean_size": 2.6}, "r²SCAN-D4 against ωB97M-V": {"on_each_member's_sign": {"agree": 2, "disagree": 0, "too_close_to_tell": 1}, "on_each_pair's_order": {"agree": 3, "disagree": 0}, "mean_difference": 4.9, "mean_absolute_difference_as_percent_of_the_mean_size": 4.8, "mean_absolute_difference_in_changes_between_members_as_percent_of_their_mean_size": 4.0}, "LC-ωPBE-D3(BJ) against ωB97M-V": {"on_each_member's_sign": {"agree": 2, "disagree": 0, "too_close_to_tell": 1}, "on_each_pair's_order": {"agree": 3, "disagree": 0}, "mean_difference": -4.87, "mean_absolute_difference_as_percent_of_the_mean_size": 4.8, "mean_absolute_difference_in_changes_between_members_as_percent_of_their_mean_size": 0.9}, "CCSD(T) against ωB97M-V": {"on_each_member's_sign": {"agree": 2, "disagree": 0, "too_close_to_tell": 1}, "on_each_pair's_order": {"agree": 3, "disagree": 0}, "mean_difference": -1.87, "mean_absolute_difference_as_percent_of_the_mean_size": 3.7, "mean_absolute_difference_in_changes_between_members_as_percent_of_their_mean_size": 3.6}, "ωB97M-V in C-PCM against ωB97M-V": {"on_each_member's_sign": {"agree": 2, "disagree": 0, "too_close_to_tell": 1}, "on_each_pair's_order": {"agree": 3, "disagree": 0}, "mean_difference": 7.7, "mean_absolute_difference_as_percent_of_the_mean_size": 7.5, "mean_absolute_difference_in_changes_between_members_as_percent_of_their_mean_size": 5.2}}}]}